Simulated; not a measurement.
{"material": "amorphous SiO₂/largely crystalline HfO₂ with an oxide layer of 50% Hg and 50% La", "family": "dipole layers between amorphous silica and largely crystalline hafnia", "design": {"dopant": "La", "codopant": "Hg", "share": 50}, "added_cations_1e14_per_cm2": {"Hg": 3.63, "La": 3.63}, "method": "Learned potentials made this structure. NEP89 quenched the two films, and PET-MAD relaxed them, and then, with every mass set to 25 u, melted the middle of the stack at 5000 K, held it at 3200 K for 4.5 ps, cooled it to 1400 K in 9 ps and then to 100 K, and relaxed it. r²SCAN at 500 eV (PAW, Γ point, dipole correction) then relaxed it for up to 12 steps, towards 0.12 eV/Å. Atoms tagged 0 stayed where the potentials put them, and those tagged 2 moved as one body. The undoped stacks' and crystalline oxides' values were calculated beforehand in the DFT code, with the same PAW files. A threshold shift is the vacuum step of a blank, which is the same stack with a layer of HfO₂, less this stack's.", "check_against_measurements": "This method missed its check: for six elements, differences between mean shifts were 0.32 V off, where 0.25 was allowed and predicting no change gives 0.44. That supports a large change's direction, and not its size. The other quantities are unchecked. No measured shift was compared for Hg.", "limits": "There is no silicon channel, gate metal or fixed charge, and the layer was put at the interface by hand. The potentials have no explicit long-range electrostatics. PET-MAD's energies favour large dipoles more than r²SCAN's do, so it probably exaggerates differences between layers. The slab's free faces can set its gap. The melt's height is fixed by an assumed volume for each oxide, which the added thickness mostly repeats.", "note": "This is one small glass. Its step scatters from glass to glass by 0.6 to 1.2 V, depending on the layer, so only the mean of many is a prediction. A state's shares are as the DFT code divides it among the atoms, and another division would give other shares.", "zero_of_the_shifts": "The blank only adds HfO₂ to HfO₂, which should shift nothing, yet its vacuum step lies 0.26 ± 0.05 V from that of the stack with no layer, for an unknown cause. So the zero of these shifts is unsure by about that much, and those from the blank were mostly more negative than the measured ones.", "r2SCAN": {"vacuum_step_hafnia_less_silica_eV": -0.439, "slab_gap_eV": 2.656, "highest_filled_state_shares": {"Si": 0.0, "O": 0.95, "Hf": 0.04, "Hg": 0.0, "La": 0.0}, "lowest_empty_state_shares": {"Si": 0.04, "O": 0.53, "Hf": 0.01, "Hg": 0.38, "La": 0.03}, "threshold_shift_V": -1.536, "largest_force_left_eV_per_angstrom": 0.05, "dopants": {"Hg": {"effective_coordination_number": 2.9, "oxygen_bond_angstrom": 2.141, "share_of_its_oxygens_on_Si": 0.75, "share_of_its_oxygens_on_Hf": 0.33}, "La": {"effective_coordination_number": 5.82, "oxygen_bond_angstrom": 2.458, "share_of_its_oxygens_on_Si": 0.57, "share_of_its_oxygens_on_Hf": 0.57}}, "Si_O_Si_bridges": 39, "oxygens_on_one_Si": 18, "O_O_bonds": 0}, "structure_from_the_learned_potentials": {"cell_angstrom": [10.5, 10.5, 30.0], "elements": "Si Si O O O Si O Si Si O O Si O O Si O O O O O O Si O O Si Si Si Si O O O Si O O O O Si O Si O O O O O Si O O O Si O O Si O Si O O Si O O O Si O Si O O O O O Si O Si O O O O Hf O Hf O Hf O O Hf O Hf Hf O O Hf O O O Hf O Hf O Hf O O O Hf O Hf O Hf Hf O Hf O O O O O O O O O O O O Hf O O O O Hf Hf O O Hf O O O Hf Hf Hf O Hf O O Hf O O O Hg Hg O O O Hg O O O O La O O La La O Hg La", "tags": "011011000100011110110110101111011001110111111100100100111010000011000100212111112222122221121212211111221112212111212121221212121222212221112211111111111111111111", "positions_angstrom": [[5.265, 9.789, 6.55], [7.537, 5.767, 9.591], [2.256, 3.632, 13.415], [4.364, 3.748, 6.955], [8.6, 5.278, 10.721], [1.37, 5.012, 13.111], [2.082, 4.79, 7.606], [4.171, 7.804, 8.564], [0.012, 1.104, 7.277], [2.336, 1.874, 15.572], [4.382, 6.175, 8.283], [0.307, 8.926, 6.286], [2.952, 1.602, 7.76], [8.018, 1.76, 12.974], [8.31, 9.367, 11.139], [3.575, 7.61, 14.673], [8.95, 9.22, 12.612], [5.263, 8.869, 7.928], [9.501, 2.797, 10.988], [8.362, 0.434, 10.675], [6.665, 4.502, 9.076], [3.302, 7.612, 13.059], [1.792, 2.929, 9.501], [0.81, 10.486, 6.389], [1.861, 2.14, 14.072], [8.231, 9.89, 6.523], [9.031, 8.917, 15.782], [5.603, 7.83, 11.081], [7.083, 2.057, 15.495], [2.232, 1.012, 12.937], [0.596, 0.721, 8.775], [7.652, 6.554, 16.888], [0.452, 5.149, 14.444], [3.448, 6.298, 5.914], [4.139, 8.991, 5.624], [6.697, 9.019, 11.366], [3.113, 0.058, 11.924], [6.865, 2.646, 10.906], [2.056, 1.378, 9.093], [2.359, 6.287, 12.796], [9.098, 8.375, 10.122], [0.216, 2.092, 14.067], [6.487, 6.706, 10.376], [4.883, 2.343, 14.376], [9.914, 4.334, 10.646], [2.702, 8.99, 12.383], [1.498, 8.148, 5.495], [10.365, 4.466, 9.082], [8.204, 1.903, 11.375], [6.758, 9.815, 5.864], [2.825, 8.132, 7.705], [5.844, 3.442, 9.951], [8.307, 6.558, 8.375], [2.994, 7.885, 6.098], [4.307, 8.13, 10.131], [2.69, 0.514, 10.37], [5.851, 3.144, 15.461], [8.932, 0.849, 6.914], [10.42, 8.2, 15.447], [9.318, 9.075, 5.596], [3.603, 5.219, 7.175], [0.397, 2.699, 7.167], [4.455, 2.186, 7.562], [5.073, 0.924, 6.725], [4.694, 4.167, 10.817], [0.477, 4.807, 11.766], [5.297, 2.321, 8.961], [10.45, 8.149, 7.704], [1.056, 3.74, 8.276], [4.854, 7.406, 12.464], [9.045, 8.014, 8.534], [8.076, 9.159, 7.956], [2.086, 5.75, 24.445], [7.922, 7.19, 18.393], [9.082, 5.75, 24.442], [9.192, 8.74, 19.206], [5.869, 10.427, 16.501], [3.861, 6.07, 20.296], [0.382, 7.437, 18.66], [9.12, 3.279, 18.911], [9.075, 2.941, 24.501], [2.08, 0.5, 24.451], [0.333, 1.792, 24.079], [0.336, 0.538, 22.496], [7.752, 0.74, 17.069], [9.088, 9.629, 22.982], [9.086, 0.501, 24.453], [0.332, 3.264, 22.693], [3.834, 7.04, 24.078], [8.387, 10.26, 15.097], [7.139, 1.968, 18.601], [5.583, 8.19, 24.505], [7.368, 5.94, 20.318], [5.579, 0.5, 24.438], [2.055, 8.626, 19.315], [7.341, 0.533, 22.495], [2.084, 4.378, 22.974], [0.46, 2.227, 18.901], [2.003, 4.628, 20.83], [2.13, 1.914, 20.75], [5.496, 3.399, 19.015], [6.464, 4.474, 14.734], [9.079, 4.375, 22.976], [7.32, 5.786, 22.496], [0.305, 5.99, 20.338], [3.849, 0.713, 20.359], [3.723, 2.107, 18.76], [5.576, 4.38, 22.978], [2.086, 2.942, 24.502], [9.092, 7.17, 20.578], [2.084, 8.192, 24.504], [2.155, 9.892, 20.904], [5.535, 9.95, 20.809], [5.245, 3.345, 16.908], [7.338, 8.51, 22.693], [8.987, 1.898, 20.394], [5.579, 5.748, 24.456], [0.414, 9.908, 19.064], [3.822, 0.531, 22.49], [9.177, 4.611, 20.739], [5.584, 9.621, 22.974], [5.576, 2.94, 24.502], [2.044, 7.149, 20.703], [3.835, 8.506, 22.685], [9.096, 2.419, 17.008], [3.828, 1.791, 24.072], [2.117, 3.319, 19.294], [3.831, 3.254, 22.677], [9.058, 9.917, 20.866], [7.333, 7.039, 24.08], [0.336, 8.51, 22.683], [0.338, 5.787, 22.491], [7.326, 3.26, 22.683], [0.332, 0.861, 20.427], [0.336, 7.044, 24.074], [2.085, 9.628, 22.976], [3.838, 5.783, 22.494], [7.186, 0.745, 20.403], [5.534, 1.98, 20.525], [5.674, 7.075, 20.127], [7.329, 1.794, 24.074], [9.089, 8.19, 24.505], [7.349, 4.502, 18.88], [0.412, 4.733, 18.645], [10.115, 0.24, 13.306], [3.938, 0.958, 16.556], [3.441, 7.3, 18.594], [8.822, 5.482, 16.492], [3.767, 4.619, 18.916], [4.654, 3.298, 12.599], [7.819, 7.808, 15.811], [9.133, 9.608, 17.257], [3.569, 9.942, 18.735], [4.654, 0.284, 12.27], [8.964, 3.492, 14.957], [6.056, 6.352, 16.954], [5.583, 4.652, 20.792], [6.347, 0.26, 13.852], [0.597, 6.328, 16.527], [7.405, 9.943, 18.85], [5.072, 6.148, 14.969], [5.454, 8.502, 18.262]]}, "structure_after_r2SCAN": {"cell_angstrom": [10.5, 10.5, 30.0], "elements": "Si Si O O O Si O Si Si O O Si O O Si O O O O O O Si O O Si Si Si Si O O O Si O O O O Si O Si O O O O O Si O O O Si O O Si O Si O O Si O O O Si O Si O O O O O Si O Si O O O O Hf O Hf O Hf O O Hf O Hf Hf O O Hf O O O Hf O Hf O Hf O O O Hf O Hf O Hf Hf O Hf O O O O O O O O O O O O Hf O O O O Hf Hf O O Hf O O O Hf Hf Hf O Hf O O Hf O O O Hg Hg O O O Hg O O O O La O O La La O Hg La", "tags": "011011000100011110110110101111011001110111111100100100111010000011000100212111112222122221121212211111221112212111212121221212121222212221112211111111111111111111", "positions_angstrom": [[5.265, 9.789, 6.55], [7.513, 5.781, 9.592], [2.262, 3.777, 13.375], [4.364, 3.748, 6.955], [8.578, 5.295, 10.722], [1.35, 5.119, 13.042], [2.082, 4.79, 7.606], [4.171, 7.804, 8.564], [0.012, 1.104, 7.277], [2.288, 2.065, 15.522], [4.382, 6.175, 8.283], [0.307, 8.926, 6.286], [2.952, 1.602, 7.76], [8.012, 1.865, 12.956], [8.332, 9.389, 11.154], [3.391, 7.649, 14.633], [9.065, 9.269, 12.577], [5.263, 8.869, 7.928], [9.46, 2.803, 10.918], [8.304, 0.456, 10.677], [6.665, 4.502, 9.076], [3.235, 7.69, 13.007], [1.793, 2.93, 9.492], [0.81, 10.486, 6.389], [1.845, 2.286, 14.011], [8.231, 9.89, 6.523], [9.015, 9.162, 15.686], [5.602, 7.857, 11.097], [7.073, 2.314, 15.438], [2.285, 1.151, 12.911], [0.596, 0.721, 8.775], [7.643, 6.819, 16.8], [0.44, 5.306, 14.367], [3.448, 6.298, 5.914], [4.139, 8.991, 5.624], [6.735, 8.996, 11.396], [3.119, 0.138, 11.92], [6.814, 2.676, 10.913], [2.056, 1.378, 9.093], [2.312, 6.381, 12.635], [9.1, 8.396, 10.113], [0.205, 2.243, 13.948], [6.454, 6.704, 10.383], [4.846, 2.516, 14.343], [9.882, 4.34, 10.624], [2.667, 9.087, 12.362], [1.498, 8.148, 5.495], [10.365, 4.466, 9.082], [8.161, 1.936, 11.357], [6.758, 9.815, 5.864], [2.825, 8.132, 7.705], [5.815, 3.463, 9.939], [8.307, 6.558, 8.375], [2.994, 7.885, 6.098], [4.313, 8.15, 10.124], [2.695, 0.542, 10.358], [5.824, 3.368, 15.377], [8.932, 0.849, 6.914], [10.392, 8.433, 15.339], [9.318, 9.075, 5.596], [3.603, 5.219, 7.175], [0.397, 2.699, 7.167], [4.455, 2.186, 7.562], [5.073, 0.924, 6.725], [4.638, 4.21, 10.74], [0.44, 4.819, 11.732], [5.297, 2.321, 8.961], [10.45, 8.149, 7.704], [1.056, 3.74, 8.276], [4.811, 7.485, 12.473], [9.045, 8.014, 8.534], [8.076, 9.159, 7.956], [2.09, 6.095, 24.319], [7.912, 7.487, 18.29], [9.086, 6.095, 24.315], [9.202, 9.055, 19.1], [5.876, 10.675, 16.395], [3.871, 6.397, 20.18], [0.393, 7.751, 18.535], [9.136, 3.605, 18.787], [9.079, 3.286, 24.375], [2.085, 0.844, 24.325], [0.337, 2.136, 23.953], [0.341, 0.883, 22.369], [7.762, 1.012, 16.98], [9.092, 9.974, 22.855], [9.091, 0.846, 24.327], [0.336, 3.609, 22.567], [3.838, 7.385, 23.951], [8.383, 10.504, 14.998], [7.099, 2.26, 18.468], [5.587, 8.535, 24.378], [7.378, 6.259, 20.2], [5.583, 0.844, 24.311], [2.061, 8.949, 19.192], [7.346, 0.878, 22.369], [2.089, 4.722, 22.848], [0.471, 2.553, 18.792], [2.004, 4.97, 20.703], [2.138, 2.25, 20.637], [5.509, 3.718, 18.904], [6.415, 4.675, 14.599], [9.083, 4.72, 22.849], [7.324, 6.131, 22.369], [0.316, 6.321, 20.221], [3.855, 1.043, 20.246], [3.727, 2.424, 18.651], [5.581, 4.724, 22.852], [2.09, 3.287, 24.376], [9.105, 7.498, 20.47], [2.088, 8.537, 24.377], [2.169, 10.224, 20.767], [5.531, 10.279, 20.666], [5.205, 3.641, 16.802], [7.342, 8.855, 22.566], [8.978, 2.228, 20.246], [5.583, 6.093, 24.33], [0.416, 10.231, 18.948], [3.826, 0.876, 22.364], [9.195, 4.939, 20.602], [5.588, 9.966, 22.848], [5.58, 3.285, 24.376], [2.045, 7.493, 20.586], [3.839, 8.851, 22.558], [9.109, 2.681, 16.9], [3.833, 2.135, 23.945], [2.127, 3.64, 19.189], [3.835, 3.599, 22.55], [9.068, 10.258, 20.743], [7.337, 7.384, 23.953], [0.341, 8.855, 22.556], [0.342, 6.132, 22.364], [7.33, 3.605, 22.556], [0.335, 1.187, 20.305], [0.341, 7.388, 23.947], [2.089, 9.973, 22.85], [3.842, 6.128, 22.367], [7.183, 1.075, 20.284], [5.533, 2.318, 20.424], [5.688, 7.403, 20.036], [7.333, 2.138, 23.947], [9.093, 8.535, 24.379], [7.36, 4.808, 18.764], [0.424, 5.055, 18.508], [10.111, 0.38, 13.245], [3.875, 1.183, 16.564], [3.461, 7.62, 18.494], [8.811, 5.75, 16.395], [3.776, 4.943, 18.804], [4.619, 3.433, 12.559], [7.787, 8.075, 15.722], [9.146, 9.866, 17.146], [3.571, 10.274, 18.585], [4.668, 0.323, 12.236], [8.95, 3.721, 14.85], [6.049, 6.603, 16.872], [5.593, 4.984, 20.663], [6.291, 0.441, 13.882], [0.628, 6.579, 16.423], [7.43, 10.255, 18.746], [4.978, 6.294, 14.984], [5.482, 8.805, 18.169]]}, "run_times": ["melt and quench of 2 cells with the learned potential PET-MAD, 64 runs (162 atoms): 2,483 to 5,645 s each on 4 vCPUs (AMD EPYC, Intel Xeon).", "r²SCAN relaxation, 117 runs (162 atoms): 129 to 1,489 s each on 16 vCPUs (AMD EPYC, Intel Xeon).", "HSE06 single point, 3 runs (162 atoms): 426 to 849 s each on 16 vCPUs (AMD EPYC, Intel Xeon)."]}